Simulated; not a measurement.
{"formula": "RbSbS2", "space_group": "P-1", "property": "point defect", "of": {"defect": "Cr on Sb's site", "site": ["Sb", "2i", 0.2843, 0.9877, 0.5868]}, "method": {"name": "DD-RSH-CAM supercell at one k-point, with the atoms held where r²SCAN+rVV10 left them after a search in PBEsol, and corrected for its size", "program": "VASP 6.6.1, with our DFT code for the band gap and the permittivities, and pydefect 0.10.1 for the correction", "known_error": "Only four levels of V to Ni in semiconductors were checked, which were 0.5 eV from measured ones on average and up to 1.2."}, "notes": ["Charges from +3 to −1 were calculated, in a supercell of 48 atoms whose images lie 10.2 Å apart. There, at one mean-value k-point, away from Γ, VASP relaxed 30 defect structures with PBEsol, and then, with r²SCAN+rVV10, the best at each charge that the defect held. A relaxation stops, often at its first step in the second functional, once it is predicted to gain under 4 meV more in the first or 8 meV in the second, and that gain is counted. One that runs out of steps may have up to 50 meV left. The size correction (after Kumagai and Oba) uses a static permittivity of 6 to 46 by axis. Of two sites it is on the one that is lowest at a charge of +3, by 0.15 eV in PBEsol. Its other charges were started only there, and on another site its levels may differ.", "Only the nearest neighbours are listed, so longer bonds may be left out.", "The remaining notes are on the crystal's structure and ground state.", "A measured crystal that otherwise matches it is reported with a distortion to a lower symmetry, which the calculated one lacks.", "The gap in r²SCAN+rVV10 is typically 20 to 30% too narrow, by our tests."], "caution": "Some of these results are doubtful; see the notes after them.", "structure": {"cell": {"a": 6.45, "b": 6.467, "c": 12.095, "alpha": 101.11, "beta": 99.47, "gamma": 103.97}, "sites": [["Rb", "2i", 0.1702, 0.4361, 0.3466], ["Rb", "2i", 0.2118, 0.8907, 0.0778], ["Sb", "2i", 0.2843, 0.9877, 0.5868], ["Sb", "2i", 0.3051, 0.4161, 0.8463], ["S", "2i", 0.2611, 0.0235, 0.8179], ["S", "2i", 0.2915, 0.3754, 0.6239], ["S", "2i", 0.3056, 0.4226, 0.0922], ["S", "2i", 0.3285, 0.983, 0.3665]], "relaxed_in": "r²SCAN+rVV10", "starting_structure": "a calculated one from the Materials Project"}, "values": {"host_band_gap_eV": 3.26, "stable_charges": null, "transition_levels": [{"charges": "+2/0", "above_valence_band_eV": null, "below_conduction_band_eV": null}, {"charges": "0/-1", "above_valence_band_eV": null, "below_conduction_band_eV": null}]}, "ground_state": {"method": "r²SCAN+rVV10", "program": "our DFT code", "energy_above_hull_meV_per_atom": 0, "magnetic_order": "none"}, "notes_on_the_results": {"notes": ["VASP then ran DD-RSH-CAM on six of the defect's structures and on the perfect cell, with the atoms held. Those are the states that were stable in r²SCAN or might become so, with any other spin that lay lowest in PBEsol but that neither of the two could hold, and the hybrid hasn't tested any other charge. The valence-band top is the perfect cell's highest level, moved by r²SCAN's step from its k-point to the true top, and the gap of 3.3 eV is DD-RSH-CAM's by our DFT code. These values leave out spin–orbit coupling, which hardly changes the ground state's gap. DD-RSH-CAM's share of exact exchange falls from 100% at short range to 19% at long range, which is the inverse of the crystal's electronic permittivity, and is half way between at 0.4 Å.", "As the Fermi level rises through the gap, the defect's charge seems to go from +2 to 0, then −1. (+2/0) isn't settled, and came out 0.03 eV above the valence-band top and 3.23 eV below the conduction-band bottom. It takes more than one electron at once, but there the charge +1 lies 0.06 eV higher, so near that a negative U isn't shown. (0/−1) isn't settled, and came out 1.26 eV above the valence-band top and 2.01 eV below the conduction-band bottom.", "Counting from the valence-band top, the study from r²SCAN+rVV10's energies, in HSE06's gap of 2.7 eV, has (+1/0) at 0.57 eV; (0/−1) at 1.61 eV. That puts (+1/0) 2.12 eV and (0/−1) 1.08 eV below HSE06's conduction-band bottom.", "At a charge of +2, with one unpaired electron and 66% of the atoms' spin on one Cr, it has 4 S at 2.11 to 2.26 Å, where Sb had 4 S at 2.42 to 2.79 Å, and lies 0.9 Å off the site, and one S atom has moved 0.8 Å towards the defect's site. At a charge of 0, with three unpaired electrons and 90% of the atoms' spin on one Cr, it has 4 S at 2.26 to 2.40 Å, where Sb had 4 S at 2.42 to 2.79 Å, and lies 0.5 Å off the site. At a charge of −1, with four unpaired electrons and 96% of the atoms' spin on one Cr, it has 4 S at 2.34 to 2.44 Å, where Sb had 4 S at 2.42 to 2.79 Å, and lies 0.6 Å off the site.", "At a charge of +2, DD-RSH-CAM leaves a force of 1.9 eV/Å, net of any in the perfect cell, on an atom, so that state might gain up to some tenths of an eV by relaxing.", "At a charge of +3 at least one starting structure didn't settle, or rearranged the whole cell, and is left out. Where Cr has a partly filled d or f shell, its levels are less sure, since its structures and spins come from semilocal functionals, and a hybrid too can misplace such a shell. At a charge of +3 a state with two unpaired electrons lay lowest in PBEsol, but had some of its charge in a band. So the one that was kept, with no unpaired electrons, may be an excited state, and that charge more stable than it seems. At a charge of +2 the host's own atoms have taken moments in the hybrid, which the runs without spin lack. That can make it far too stable, so these levels and energies can't be trusted. That near the valence-band top, and at so high a charge, (+2/0) may not lie in the gap at all, given the error of the correction for the cell's size.", "These further numbers aren't settled. Another state at a charge of +3 isn't counted, since a carrier is held only weakly or loosely, and a distortion that wasn't calculated might trap it. If it is counted, then by DD-RSH-CAM's own states, at +3, +2, +1, 0 and −1, (+3/0) lies 0.11 eV above the valence-band top. The energy of so spread a hole depends on the cell. At its one k-point, the perfect crystal's highest filled level lies 0.06 eV below the valence-band top, and the hole gains up to 0.31 eV by exchange with itself.", "The remaining notes are on the crystal's structure and ground state.", "Only estimates put some other structures of this formula higher, so one may still be lower. They rest partly on a stored DFT result in our DFT code's r²SCAN, shifted by a fit to the scale of our DFT code's r²SCAN+rVV10, and partly on a structure that a learned potential relaxed, and DFT didn't."]}, "run_times": {"this_property": ["Our DFT code, r²SCAN DFPT permittivity and Born charges with their ground state (16 atoms, 40 k-points, further k-points of its own for the field's response): 21 s on 16 vCPUs (AMD EPYC).", "Our DFT code, RPA@r²SCAN dielectric matrix at one q-point with its ground state (16 atoms, 2 k-points, 1,954 empty bands, 150 eV screening cutoff): 2.5 min on 16 vCPUs (Intel Xeon).", "Our DFT code, DD-RSH-CAM single point (16 atoms, 24 k-points): 2.1 min on 32 vCPUs (Intel Xeon).", "Our DFT code, DD-RSH-CAM's screened stand-in single point with band energies (16 atoms, 24 k-points, bands at 4 k-points): 2.9 min on 32 vCPUs (Intel Xeon).", "Our DFT code, r²SCAN single point (16 atoms, 24 k-points): 12 s on 4 vCPUs (AMD EPYC).", "Our DFT code, r²SCAN single point (16 atoms, 100 k-points): 13 s on 16 vCPUs (AMD EPYC).", "Our DFT code, r²SCAN single point with band energies, 3 runs (16 atoms, 24 k-points): from 10 s (bands at 15 k-points) to 16 s (bands at 109 k-points) on 16 vCPUs (AMD EPYC), summing to 38 s.", "Our DFT code, HSE06 single point with band energies (16 atoms, 24 k-points, bands at 4 k-points): 2.9 min on 32 vCPUs (Intel Xeon).", "Our DFT code, r²SCAN single point with band energies (16 atoms, 50 k-points, bands at 4 k-points): 7 s on 16 vCPUs (AMD EPYC).", "Our DFT code, r²SCAN DFPT Γ-point phonons, permittivity and Born charges with their ground state (16 atoms, 40 k-points, further k-points of its own for the field's response): 43 s on 16 vCPUs (AMD EPYC).", "Our DFT code, r²SCAN DFPT Γ-point phonons with their ground state (16 atoms, 160 k-points): 4.2 min on 16 vCPUs (Intel Xeon).", "pydefect, finite-size charge corrections, 33 runs: 2 to 4 s each on 4 vCPUs, summing to 85 s.", "Its runs, timed or not, include those on the perfect crystal, and the semilocal search for the defect's structures."]}}